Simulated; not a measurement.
{"formula": "CaCrP2O7", "space_group": "P-1", "property": "Bader charges", "method": {"name": "r²SCAN+U (U = 1 eV on Cr), with Bader's analysis of the density", "program": "our DFT code", "known_error": "In our tests on over 100 crystals, our DFT code's and VASP's mean charges of an element differed by 0.01 e in the median, and by about 0.3 e at most, in perchlorates, where our DFT code's match a calculation with all the electrons."}, "notes": ["Sites are numbered by element in the order of the structure's list, and are given only where an element's atoms differ by 0.05 e or more.", "A Bader charge is not an oxidation state: in a salt it's usually smaller, and in an alloy it also counts how the atoms share the space.", "Our own script averages the atoms' charges, and gives any maximum of the density on a bond between two like atoms of a non-metal or metalloid to those atoms.", "The remaining notes are on the crystal's structure and ground state.", "In our tests on oxides, the gap in r²SCAN with a U missed measured ones by 0.5 eV on average, and was about as often too wide as too narrow.", "r²SCAN+U can choose the wrong magnetic order, or give one to a crystal that really has none."], "values": {"mean_charges_e": {"Ca": 1.68, "Cr": 1.54, "P": 3.88, "O": -1.57}, "charges_of_unlike_sites_e": {"O1": -1.56, "O2": -1.57, "O3": -1.54, "O4": -1.55, "O5": -1.58, "O6": -1.55, "O7": -1.63}, "mean_basin_volumes_Å3": {"Ca": 12.1, "Cr": 11.6, "P": 2.8, "O": 14.5}}, "structure": {"cell": {"a": 6.239, "b": 6.467, "c": 7.06, "alpha": 82.68, "beta": 88.43, "gamma": 68.1}, "sites": [["Ca", "2i", 0.2151, 0.2638, 0.3826], ["Cr", "2i", 0.231, 0.8853, 0.8359], ["P", "2i", 0.2639, 0.7747, 0.374], ["P", "2i", 0.332, 0.3491, 0.8821], ["O", "2i", 0.103, 0.9881, 0.2536], ["O", "2i", 0.1459, 0.6206, 0.4586], ["O", "2i", 0.1639, 0.591, 0.8712], ["O", "2i", 0.2476, 0.1985, 0.7831], ["O", "2i", 0.3867, 0.8497, 0.5187], ["O", "2i", 0.4257, 0.2486, 0.0851], ["O", "2i", 0.4479, 0.6308, 0.2345]], "relaxed_in": "r²SCAN+U (U = 1 eV on Cr)", "starting_structure": "a measured one from the Crystallography Open Database"}, "ground_state": {"method": "r²SCAN+U", "program": "our DFT code", "energy_above_hull_meV_per_atom": 15, "magnetic_order": "antiferromagnetic"}, "run_times": {"this_property": ["Our DFT code, r²SCAN+U single point with Bader charges (44 atoms, 84 k-points, spin-polarised): 79 s on 16 vCPUs (AMD EPYC)."]}}